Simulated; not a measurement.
{"formula": "Cs2Rb3KBr6", "space_group": "C2/m", "property": "electric field gradients and quadrupole couplings", "method": {"name": "r²SCAN+rVV10", "program": "dft", "known_error": "In our tests on 74 crystals, 83 quadrupole couplings of various elements lay typically 10% from the measured ones, and within 25% four times in five, though small ones can be far off."}, "notes": ["The gradients are for atoms at rest. Vzz is the tensor's principal value of largest size. A coupling is the size of eQVzz/h, for the isotope's tabulated quadrupole moment Q (Stone, IAEA, INDC(NDS)-0833, 2021). A site's number counts its element's sites in the structure's order.", "The remaining notes are on the crystal's structure and ground state.", "The gap of a halide in r²SCAN+rVV10 is typically 25 to 35% too narrow, by our tests."], "caution": "Some of these results are doubtful; see the notes after them.", "values": {"sites": {"Cs": {"Vzz_1e21_V_per_m2": 1.38, "asymmetry": 0.81, "isotope": "133Cs", "quadrupole_coupling_size_MHz": 0.114, "highest_NQR_line_MHz": 0.023}, "Rb1": {"Vzz_1e21_V_per_m2": -1.94, "asymmetry": 0.26, "isotope": "87Rb", "quadrupole_coupling_size_MHz": 6.25, "highest_NQR_line_MHz": 3.16}, "Rb2": {"Vzz_1e21_V_per_m2": -0.88, "asymmetry": 0.79, "isotope": "87Rb", "quadrupole_coupling_size_MHz": 2.84, "highest_NQR_line_MHz": 1.56}, "K": {"Vzz_1e21_V_per_m2": 0.35, "asymmetry": 0.46, "isotope": "39K", "quadrupole_coupling_size_MHz": 0.51, "highest_NQR_line_MHz": 0.264}, "Br1": {"Vzz_1e21_V_per_m2": -0.53, "asymmetry": 0.8, "Vzz_axis": "at 66° to its shortest bond (to Rb)", "isotope": "79Br", "quadrupole_coupling_size_MHz": 3.95, "highest_NQR_line_MHz": 2.18}, "Br2": {"Vzz_1e21_V_per_m2": 2.24, "asymmetry": 0.05, "Vzz_axis": "along its bonds to K and Rb", "isotope": "79Br", "quadrupole_coupling_size_MHz": 16.7, "highest_NQR_line_MHz": 8.36}, "Br3": {"Vzz_1e21_V_per_m2": -2.43, "asymmetry": 0.04, "Vzz_axis": "along its bonds to Cs and Rb", "isotope": "79Br", "quadrupole_coupling_size_MHz": 18.1, "highest_NQR_line_MHz": 9.05}}}, "structure": {"cell": {"a": 21.357, "b": 4.888, "c": 9.842, "beta": 103.31}, "sites": [["Cs", "4i", 0.3346, 0, 0.1666], ["Rb", "2a", 0, 0, 0], ["Rb", "4i", 0.3318, 0, 0.6619], ["K", "2c", 0, 0, 0.5], ["Br", "4i", 0.163, 0, 0.0956], ["Br", "4i", 0.1626, 0, 0.5723], ["Br", "4i", 0.4956, 0, 0.7384]], "relaxed_in": "r²SCAN+rVV10", "starting_structure": "a calculated one from the Alexandria database"}, "ground_state": {"method": "r²SCAN+rVV10", "program": "dft", "energy_above_hull_meV_per_atom": 26, "magnetic_order": "none"}, "notes_on_the_results": {"notes": ["By Löwdin's projections, Br1's p orbital along the axis of Vzz holds 1.87 electrons, and the two across it 1.87 each on average; Br2's p orbital along the axis of Vzz holds 1.90 electrons, and the two across it 1.88 each on average; Br3's p orbital along the axis of Vzz holds 1.89 electrons, and the two across it 1.92 each on average. These counts move charge from anions to cations, so they compare only between sites with like neighbours, and to about 0.03 electron. In our tests an imbalance of under 0.2 electron followed the gradient poorly.", "Where the asymmetry is near 1, Vzz's sign and axis say little."]}, "run_times": {"this_property": ["r²SCAN+rVV10 single point with electric field gradients (12 atoms, 96 k-points): 17 s on 16 vCPUs (Intel Xeon).", "r²SCAN+rVV10 single point (12 atoms, 96 k-points): 13 s on 16 vCPUs (Intel Xeon).", "Together these used 8.0 vCPU-minutes."]}}